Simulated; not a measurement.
{"formula": "ZnGa2O4", "space_group": "Fd-3m", "property": "the thermal expansion, the Grüneisen parameter, and the volume and bulk modulus when warm", "method": {"name": "quasi-harmonic phonons, starting from the crystal as relaxed in r²SCAN", "program": "The DFT code; the learned potential PET-OMAD; the learned potential PET-MAD; the learned potential PET-OMat", "settings": {"functional": "r2SCAN", "axes": false}, "run_in": "r²SCAN", "by_quantity": ["bulk modulus: r²SCAN, Reuss's bound at 300 K", "Grüneisen parameter, linear thermal expansion: r²SCAN, quasi-harmonic to first order, at 300 K", "heat capacity: r²SCAN, quasi-harmonic to first order, at constant pressure, with the electrons' part, if any, at 300 K", "mean linear thermal expansion: r²SCAN, quasi-harmonic to first order"], "in_general": "Phonons at a few wavevectors are calculated with the crystal pulled and pushed, after relaxing it in the chosen functional. Grüneisen's relation gives the expansion, at the volume of 0 K. Further anharmonicity and magnetic disorder are left out. For 50 simple crystals at 300 K, PBEsol and r²SCAN were typically 5–10% off measurement, and one time in ten a quarter off (Adachi, 2009; Corruccini and Gniewek, 1961; others). The DFT code gives the forces and stresses. Our own scripts take the compliance and the phonons by finite differences, and sum over the modes. Learned potentials, on structures that they relaxed, usually guide the choice of wavevectors and swelling.", "caveats": ["Learned potentials only chose its wavevectors and screened its stability.", "This first-order formula was chosen here over the full quasi-harmonic one because it matched measured expansions better, and this crystal may have been among those compared."]}, "caution": "Some of these results are doubtful; see the notes after them.", "values": {"mean_linear_thermal_expansion_at_300_K_by_r²SCAN_in_10⁻⁶/K": 6.7, "mean_linear_thermal_expansion_from_300_to_1000_K_by_r²SCAN_in_10⁻⁶/K": 8.3, "mean_Grüneisen_parameter_at_300_K_by_r²SCAN": 1.28, "thermal_pressure_coefficient_at_300_K_by_r²SCAN_in_MPa/K": 3.86, "Reuss_bulk_modulus_at_300_K_by_r²SCAN_in_GPa": "189.9 (and 197.7 at 0 K without vibrations)", "heat_capacity_at_constant_pressure_at_300_K_by_r²SCAN_in_J/(K·mol_of_atoms)": 19.0, "volume_at_300_K_with_vibrations_by_r²SCAN_in_Å³_per_atom": "10.43 (and 10.31 without them)", "mean_linear_thermal_expansion_at_300_K_in_the_full_quasi-harmonic_approximation_by_r²SCAN_in_10⁻⁶/K": 6.9, "share_of_the_positive_part_of_the_expansion_at_300_K_that_modes_with_a_negative_Grüneisen_parameter_cancel_by_r²SCAN_in_%": 0}, "structure": {"origin_choice": 2, "cell": {"a": 8.328}, "sites": [["Zn", "8a", 0.125, 0.125, 0.125], ["Ga", "16d", 0.5, 0.5, 0.5], ["O", "32e", 0.2616, 0.2616, 0.2616]], "relaxed_in": "r²SCAN", "starting_structure": "a calculated one from the Materials Project"}, "notes_on_the_results": {"notes": ["Thermal expansion, quasi-harmonic to first order, in the DFT code with r²SCAN. The phonons are frozen waves at one special wavevector, in a supercell of 28 atoms, with the crystal pulled and pushed by up to 0.8%. The wavevectors were chosen by the learned potentials PET-OMAD and PET-MAD, which give 7.2 and 6.8 × 10⁻⁶/K for the mean coefficient, on structures that the potentials relaxed and DFT didn't. In our tests such a set typically missed a denser one's mean coefficient by 1%, and one time in ten by 4%.", "At 300 K the mean linear coefficient is 6.7 × 10⁻⁶/K. The mean coefficient is 1.9 at 100 K, 5.0 at 200 K, 7.6 at 400 K, 8.1 at 500 K, 8.6 at 700 K, 8.8 at 1000 K and 8.9 at 1300 K, and averages 8.3 from 300 to 1000 K. The modes and the stiffness are kept as at 0 K, so a real crystal's coefficient usually rises further when hot.", "At 300 K the coefficient is the mean Grüneisen parameter, 1.28, times the heat capacity, 3.02 J/(K cm³), over three times the bulk modulus, 192.1 GPa by Reuss's bound, all at the volume that zero-point motion gives at 0 K. The first two multiply to the thermal pressure coefficient, by which the pressure rises at fixed volume: 3.86 MPa/K. The full quasi-harmonic approximation, which lets the crystal soften as it swells and here, as a simplification, takes each frequency as a straight line in the strain, gives 6.9 × 10⁻⁶/K, and in insulators tends to overshoot.", "The lowest third of the modes, at 176 cm⁻¹ on average and with 57% of their kinetic energy on Ga, have a Grüneisen parameter of 0.98, and add 2.1 × 10⁻⁶/K to the mean coefficient. For the middle third (69% on O, and so perhaps on both sides of a gap in the spectrum) those are 1.54 and 2.8, and for the highest (571 cm⁻¹, 95% on O) 1.41 and 1.8. In our test, a finer set of wavevectors typically moved such a parameter by under 0.1, but by up to 0.4, and a frequency by up to 6%. Modes with a negative Grüneisen parameter cancel under 1% of what the rest adds.", "Zero-point motion changes the static crystal's volume by +0.77%, and warming to 300 K by a further +0.30%, which makes 10.43 Å³ per atom. That takes the bulk modulus from the static crystal's 197.7 GPa to 189.9. The heat capacity at 300 K is 18.9 J/(K·mol of atoms) at constant volume, and 19.0 at constant pressure.", "The calculated modes' frequencies follow, in cm⁻¹ at the volume of 0 K, with each one's Grüneisen parameter under an even pressure in brackets. At X: 2 × 121 (−0.05), 2 × 125 (0.21), 2 × 170 (1.46), 2 × 171 (1.43), 2 × 181 (1.30), 2 × 220 (1.66), 2 × 242 (0.95), 2 × 263 (1.62), 2 × 322 (1.07), 2 × 338 (1.61), 2 × 378 (1.73), 2 × 394 (1.56), 2 × 403 (1.89), 2 × 474 (1.33), 2 × 497 (1.24), 2 × 531 (1.73), 2 × 543 (1.82), 2 × 551 (1.09), 2 × 565 (1.16), 2 × 630 (1.46), 2 × 682 (1.36).", "In DFT the crystal is stable at the wavevectors that were calculated, near the volume that zero-point motion gives it, and hasn't been tested elsewhere. It is stable throughout the zone in the learned potentials PET-OMAD, PET-MAD and PET-OMat, on structures that the potentials relaxed and DFT didn't. Left out are defects, melting and other changes of phase, and any anharmonicity beyond the modes' shift with strain."], "on_the_method": {"caveats": ["The wavevectors were chosen by the learned potentials PET-OMAD and PET-MAD, which give 7.2 and 6.8 × 10⁻⁶/K for the mean coefficient, on structures that the potentials relaxed and DFT didn't. In our tests such a set typically missed a denser one's mean coefficient by 1%, and one time in ten by 4%.", "For the middle third (69% on O, and so perhaps on both sides of a gap in the spectrum) those are 1.54 and 2.8, and for the highest (571 cm⁻¹, 95% on O) 1.41 and 1.8. In our test, a finer set of wavevectors typically moved such a parameter by under 0.1, but by up to 0.4, and a frequency by up to 6%."]}}, "run_times": {"this_calculation": ["The learned potential PET-OMAD, relaxation, and quasi-harmonic phonons in supercells (14-atom unit cell): 64 s on 4 vCPUs (AMD EPYC).", "The learned potential PET-MAD, relaxation, and quasi-harmonic phonons in supercells (14-atom unit cell): 64 s on 4 vCPUs (AMD EPYC).", "The learned potential PET-OMat, relaxation, and quasi-harmonic phonons in supercells (14-atom unit cell): 61 s on 4 vCPUs (AMD EPYC).", "r²SCAN single point, 8 runs (14 atoms, 6×6×6 k-mesh): 4 to 6 s each on 4 vCPUs (Intel Xeon), summing to 42 s.", "r²SCAN single point, 8 runs (28 atoms, 60 k-points): 18 to 62 s each on 16 vCPUs (Intel Xeon), summing to 4.2 min.", "Together these used 83 vCPU-minutes."]}}